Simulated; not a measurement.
{"material": "amorphous Si₈₇Ca₁₃ oxynitride with 43% N", "nominal_atomic_percent": {"Ca": 5.12, "N": 26.06, "O": 34.55, "Si": 34.26}, "how_its_cells_were_made": "The learned potential PET-MAD-S 1.6 cooled 6 melts of about 100 atoms (starting temperature 3800 to 4100 K) at 84 to 89 K/ps, with its pressure corrected to DFT's, to 45% of their starting temperature, and then to 300 K in a few ps. VASP, in r²SCAN+rVV10 without spin, then relaxed each glass's atoms and volume at 0 K. Springs kept the hot anions from pairing. So fast a quench leaves more disorder than a real glass has, and the composition may really crystallise or unmix.", "cell": "Number 5 of 6. One cell's values scatter about the glass's.", "atoms_in_the_cell": {"Ca": 5, "N": 26, "O": 34, "Si": 34}, "structure": {"method": "A learned potential's quench, last relaxed in r²SCAN+rVV10 by our DFT code.", "cubic_cell_side_angstrom": 10.659, "positions_angstrom": {"Ca": [[2.37, 5.59, 7.37], [1.53, 6.44, 0.32], [9.23, 7.77, 1.93], [1.42, 10.41, 5.53], [7.14, 5.05, 0.81]], "N": [[2.82, 1.62, 9.56], [3.28, 0.82, 4.11], [5.37, 10.42, 5.64], [10.47, 2.28, 9.75], [6.96, 6.89, 2.65], [8.14, 6.63, 7.84], [3.1, 3.89, 3.59], [5.41, 8.98, 3.65], [7.44, 9.98, 0.05], [5.8, 5.14, 4.55], [5.34, 8.15, 0.91], [9.91, 3.05, 7.22], [1.81, 7.78, 7.61], [4.07, 6.58, 2.93], [6.36, 8.56, 8.91], [2.7, 10.1, 0.93], [6.26, 0.82, 8.37], [3.77, 2.07, 1.58], [5.52, 4.1, 2.07], [2.84, 8.83, 4.53], [8.03, 7.11, 10.62], [7.29, 1.8, 5.95], [4.89, 0.03, 0.03], [7.79, 3.03, 8.51], [0.16, 4.12, 3.74], [6.56, 2.15, 0.25]], "O": [[1.48, 3.22, 0.5], [1.66, 6.27, 4.08], [1.49, 3.67, 8.24], [7.58, 8.91, 5.88], [0.62, 1.97, 5.28], [9.44, 0.15, 5.71], [4.6, 4.79, 7.18], [3.61, 6.35, 5.55], [9.7, 3.12, 1.57], [4.34, 1.78, 7.04], [1.64, 4.13, 5.86], [0.51, 8.47, 1.08], [8.35, 6.5, 4.93], [8.51, 10.05, 8.11], [1.75, 1.49, 7.18], [3.29, 5.33, 9.47], [10.41, 7.13, 9.13], [3.36, 8.32, 9.76], [8.28, 4.7, 2.99], [1.23, 1.94, 2.79], [9.22, 1.89, 3.79], [0.23, 0.56, 0.94], [3.16, 10.14, 7.82], [10.39, 6.11, 6.7], [7.63, 10.49, 3.94], [9.32, 4.84, 9.63], [10.16, 8.66, 6.69], [10.3, 5.8, 1.59], [8.03, 4.46, 6.18], [5.89, 5.94, 9.13], [5.17, 3.39, 9.21], [5.83, 7.0, 6.65], [6.11, 1.08, 2.29], [1.12, 9.71, 9.48]], "Si": [[2.94, 2.1, 3.11], [0.89, 2.87, 6.72], [5.07, 5.76, 5.94], [3.03, 7.21, 4.23], [5.46, 2.51, 1.64], [7.3, 5.77, 3.85], [3.46, 0.93, 0.38], [6.42, 2.35, 9.23], [0.13, 2.2, 0.78], [4.09, 9.2, 0.3], [9.45, 3.31, 8.91], [0.2, 7.48, 7.55], [5.45, 7.64, 2.57], [8.86, 9.58, 6.62], [6.52, 7.09, 8.1], [0.09, 2.44, 3.86], [9.82, 4.54, 2.45], [4.08, 10.01, 4.37], [7.12, 10.11, 8.95], [6.39, 0.49, 0.76], [4.68, 4.87, 8.84], [8.94, 6.44, 9.37], [8.33, 1.0, 4.8], [8.76, 5.91, 6.39], [3.14, 1.12, 7.94], [8.21, 2.99, 6.84], [5.78, 1.03, 6.68], [1.51, 2.75, 9.57], [6.79, 8.3, 10.59], [1.69, 4.65, 4.29], [2.34, 8.97, 8.64], [4.56, 4.86, 3.22], [1.06, 9.86, 0.48], [6.54, 9.57, 4.75]]}}, "density": {"method": "The volume that VASP's r²SCAN+rVV10 gave after the learned potential's quench.", "known_error": "It was 4% from the measured density (root mean square) in 45 oxide glasses and dense films.", "g_per_cm3": 2.83}, "thermal_conductivity": {"method": "Calculated by the harmonic theory of Allen and Feldman, in r²SCAN+rVV10 without spin, by our plane-wave PAW DFT code. That relaxed the cell's atoms again at its volume, to 0.003 eV/Å, and found its force constants by perturbation theory, at 500 eV and Γ. They were interpolated to 4×4×4 wavevectors, with the long-ranged forces of the Born charges. A mode's diffusivity sums its couplings to the others by the heat flux, and we gave that sum's delta function a Gaussian's standard deviation of 1.6 meV, which is four spacings of the lower half of the modes. The modes have Bose–Einstein statistics, and the structure is frozen at every temperature. Anharmonicity, the long free paths of sound waves, any electrons' heat and a film's interfaces are left out.", "known_error": "It usually reads low, and it failed its check on films. For about 55 bulk oxide glasses at room temperature, it gave a median 0.8 of the measured value, and 0.65 to 1.1 for eight in ten. About a quarter of those were measured as diffusivities, which we multiplied by our own heat capacities. For 19 oxide and nitride films the median was 0.8 too, but that range was 0.5 to 1.6, and it predicted the changes between one laboratory's films no better than assuming none. In–Zn and In–Ga–Zn oxides read 0.45 to 0.75, and no oxide of Hf or Zr could be checked. Other temperatures are nearly unchecked, and the cold values can be much lower still, as Si₃N₄'s was at 100 K.", "at_300_k_w_per_m_k": 0.985, "along_x_y_and_z_at_300_k_w_per_m_k": [0.971, 1.09, 0.896], "by_temperature_w_per_m_k": {"100 K": 0.411, "150 K": 0.62, "200 K": 0.776, "250 K": 0.894, "300 K": 0.985, "400 K": 1.11, "500 K": 1.19, "600 K": 1.24}}, "dielectric_response": {"method": "Perturbation theory in r²SCAN+rVV10 by our DFT code, on a shifted 2×2×2 mesh, with the ions' part from the harmonic modes at Γ. One soft mode can dominate that part in a cell.", "known_error": "These weren't themselves checked against measurements. In 356 oxide cells both constants were a median 2% above those of a method in VASP, whose static constant erred by about 25% against measured oxides. That one was 1.6 to 1.8 times too high for five of nine films with much La or Zr, and only 0.4 to 0.6 of the four highest measured constants, those of Nb₂O₅, SrTa₂O₆, LaLuO₃ and a bismuth borate.", "electronic_dielectric_constant": 3.12, "static_dielectric_constant": 7.87, "mean_born_charges_e": {"Ca": 2.47, "N": -2.21, "O": -1.84, "Si": 3.17}}, "run_times": ["r²SCAN+rVV10 relaxation, perturbation theory with a field and Allen–Feldman sums in our DFT code (99 atoms): 440 s on 16 vCPUs (Intel Xeon)."]}